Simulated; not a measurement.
{"formula": "Li2VOF4", "space_group": "Cc", "property": "magnetic ordering temperature, exchange couplings and magnons", "method": {"name": "r²SCAN+U (U = 1 eV on V) fit to collinear orders' energies, with a classical Monte Carlo", "program": "The DFT code and UppASD 6.0.2", "known_error": "On oxides and fluorides with a U it was mostly too low, and came within a quarter of the measured ordering temperature for 7 of 9 in our first test but only 1 of 11 in a second, where it gave 0.1 to 2 times the measured one, and it was far too high for a ferromagnetic iodide."}, "notes": ["These values belong to the calculated collinear order, which may well not be the real one, and another order would have others.", "The couplings are from the energies of collinear orders, with the relaxed crystal held. 15 runs were made, in cells of up to 32 atoms. The k-meshes have 24 to 48 points.", "The Curie–Weiss temperature is much rougher than an ordering temperature, and can have the wrong sign where couplings compete.", "A coupling's neighbours are the number of such pairs that an atom of its first site has, on average.", "With the same couplings, quantum spins S would have mean-field and Curie–Weiss temperatures (S + 1)/S times as large as these classical ones.", "With a U the couplings and magnons may still be too strong. Classical spins order too low, which can hide that in the temperature.", "The remaining notes are on the crystal's structure and ground state.", "In our tests on five chlorides and bromides, the gap in r²SCAN with a U was up to 1.5 eV too narrow. We have tested no fluoride, whose gap may be several eV too narrow.", "r²SCAN+U can choose the wrong magnetic order, or give one to a crystal that really has none.", "A U can give moments to a compound with one d electron that really has none, as it does the metal SrVO₃, and VO₂, whose ions really pair."], "caution": "Some of these results are doubtful; see the notes after them.", "structure": {"cell": {"a": 3.693, "b": 9.663, "c": 9.901, "beta": 90.64}, "sites": [["Li", "4a", 0, 0.1388, 0], ["Li", "4a", 0.0031, 0.1886, 0.6751], ["V", "4a", 0.0595, 0.1349, 0.3679], ["O", "4a", 0.002, 0.3447, 0.8584], ["F", "4a", -0.0015, 0.2255, 0.188], ["F", "4a", 0.0099, 0.0508, 0.5383], ["F", "4a", 0.4906, 0.4534, 0.3056], ["F", "4a", 0.4987, 0.1965, 0.9759]], "relaxed_in": "r²SCAN+U (U = 1 eV on V)", "starting_structure": "a calculated one from the Materials Project"}, "values": {"curie_temperature_K": 2.4, "mean_field_temperature_K": 8.1, "curie_weiss_temperature_K": 8.1, "model_keeps_the_order": true, "magnon_bandwidth_meV": 8.2, "spin_wave_stiffness_meV_Å2": 3.7, "exchange_stiffness_pJ_per_m": 0.02, "mean_spins_with_what_they_induce_μB": {"V": 1.0}, "chief_couplings": [{"pair": "V–V", "distance_Å": 3.69, "neighbours": 2, "J_meV": 0.99}, {"pair": "V–V", "distance_Å": 5.17, "neighbours": 2, "J_meV": 0.03}, {"pair": "V–V", "distance_Å": 5.17, "neighbours": 2, "J_meV": 0.02}, {"pair": "V–V", "distance_Å": 5.59, "neighbours": 2, "J_meV": 0.01}, {"pair": "V–V", "distance_Å": 5.72, "neighbours": 2, "J_meV": 0.0}, {"pair": "V–V", "distance_Å": 5.75, "neighbours": 2, "J_meV": 0.01}, {"pair": "V–V", "distance_Å": 6.67, "neighbours": 2, "J_meV": 0.0}]}, "ground_state": {"method": "r²SCAN+U", "program": "dft", "energy_above_hull_meV_per_atom": 19, "magnetic_order": "ferromagnetic", "kind_of_order_is_decided_in_this_method": false}, "notes_on_the_results": {"notes": ["They are fitted to E = −Σ J e·e over pairs of unit vectors, so a positive J favours parallel spins. There are 7 couplings, out to 6.7 Å, which take in those of longer bonds. The fit misses the energies by 0.00 meV per spin, where those energies span 2.0 meV per spin.", "All of one atom's couplings add up to: V +2.10 meV.", "In the model this order is stable against every small turn, so no spiral, canting or other order lies lower.", "In one direction its order has next to no stiffness, since its layers or chains are hardly coupled or since couplings cancel, and a lone layer or chain of such spins never quite orders. So the Monte Carlo's figure is only an estimate: the temperature at which the order spreads across the finite sample that was simulated, or across one of its layers. Whether and where the real crystal orders would depend on its anisotropy and on quantum fluctuations, which are left out.", "The magnons are from linear spin-wave theory without anisotropy. Their stiffness is the geometric mean of three principal values that run from 0.89 to 27 meV Å².", "The remaining notes are on the crystal's structure and ground state.", "Another structure of this formula, one from the Materials Project in space group Cc too but with its atoms arranged differently, lies 12 meV per atom below the crystal.", "The magnetic order is undecided, since the lowest states are too close to rank with confidence."]}, "run_times": {"this_property": ["r²SCAN+U single point, 2 runs (16 atoms, 48 k-points, spin-polarised): 20 to 32 s each on 4 vCPUs (Intel Xeon).", "r²SCAN+U single point, 13 runs (32 atoms, spin-polarised): from 9 s (24 k-points) to 29 s (30 k-points) on 16 vCPUs (Intel Xeon), summing to 4.4 min.", "UppASD, classical Heisenberg Monte Carlo temperature scan with the model's ground state and spin waves (2 spins and 14 couplings per cell, supercells of some thousands of spins): 20 s on 16 vCPUs (AMD EPYC).", "Together these used 80 vCPU-minutes."]}}